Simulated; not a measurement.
{"formula": "Sr3LaTi4O12", "space_group": "Amm2", "property": "relaxed structure and formation energy", "method": {"name": "r²SCAN+U (U = 1.4 eV on Ti)", "program": "dft", "known_error": "On oxides and halides with a U in our tests, it missed measured formation enthalpies by 0.03 eV per atom and volumes by 1% on average. Its competing phases and elements may have used any of our builds. Put on one zero, their energies agreed within 0.13 meV per atom in nine of ten, but about one magnetic run in fifty ended in another state."}, "notes": ["A learned potential took the relaxation's first steps, and DFT finished it. No distortion of lower symmetry was looked for, except any that an order of spins or orbitals brings, so the crystal may be unstable against one.", "The hull is built from a list of measured and predicted phases of these elements, in the same method. Most of those were relaxed by a learned potential and then loosely by DFT, which in a few left the potential's cell as it was.", "The energies of the metals with a U, and of O₂, F₂ and Cl₂, each have a shift that is fitted to measured formation enthalpies.", "The states at the Fermi level are averaged over about 0.1 eV.", "A label such as Sr1 counts that element's sites, in the structure's order.", "The formation energy is relative to fcc Sr (ferromagnetic in r²SCAN, unlike the real metal; the moments lower that metal by about 8 meV per Sr atom), double hcp La, Ti's fitted energy and O₂'s fitted energy.", "r²SCAN+U can choose the wrong magnetic order, or give one to a crystal that really has none."], "caution": "Some of these results are doubtful; see the notes after them.", "values": {"formation_energy_eV_per_atom": -3.498, "energy_above_hull_meV_per_atom": 0, "band_gap_eV": 0.0, "states_at_fermi_level_per_eV_per_atom": 0.15, "unenhanced_sommerfeld_coefficient_mJ_per_K2_per_mol_of_atoms": 0.35, "density_g_per_cm3": 5.42, "volume_Å3_per_atom": 12.02, "magnetic_order": "ferromagnetic", "kind_of_order_is_decided_in_this_method": true, "net_moment_μB_per_formula_unit": 1.0, "dimensions_of_bonding": 3, "is_polar": true, "nearest_neighbours_Å": {"Ti–O": 1.96, "La–O": 2.54, "Sr–O": 2.6}, "neighbours": {"Sr1 and Sr2": "12 O at 2.60 to 3.05 Å [SrO₁₂ cuboctahedron]", "Sr3": "12 O at 2.63 to 2.97 Å [SrO₁₂ cuboctahedron]", "La": "12 O at 2.54 to 3.02 Å [LaO₁₂ cuboctahedron]", "Ti": "6 O (2 at 1.96, 2 at 1.97 and 2 at 1.98 Å) [TiO₆ octahedron]", "O1": "2 Ti at 1.96 Å (168° apart), 3 Sr (1 at 2.60, 1 at 2.64 and 1 at 2.97 Å) and 1 La at 2.88 Å", "O2 and O5": "2 Ti at 1.97 to 1.98 Å (162 to 177° apart), 1 La at 2.55 to 2.75 Å and 3 Sr at 2.63 to 3.05 Å", "O3": "2 Ti at 1.96 Å (166° apart) and 4 Sr at 2.61 to 2.95 Å", "O4": "2 Ti at 1.98 Å (164° apart), 2 La at 2.54 and 3.02 Å and 2 Sr at 2.63 and 2.94 Å"}, "shortest_distances_of_other_pairs_Å": {"Sr–Ti": 3.37, "La–Ti": 3.38, "Ti–Ti": 3.88, "Sr–Sr": 3.9, "Sr–La": 3.9}, "lowest_mixture_of_other_formulas": [{"formula": "Sr2LaTi3O9", "space_group": "P1", "share_of_atoms": 0.643, "formation_energy_eV_per_atom": -3.506, "structure_is_by_analogy": true}, {"formula": "Sr9LaTi10O30", "space_group": "P-1", "share_of_atoms": 0.357, "formation_energy_eV_per_atom": -3.478, "structure_is_from": "the Materials Project"}], "energy_above_that_mixture_meV_per_atom": -1}, "structure": {"cell": {"a": 7.807, "b": 7.811, "c": 7.887}, "sites": [["Sr", "2a", 0, 0, 0], ["Sr", "2a", 0, 0, 0.4979], ["Sr", "2b", 0.5, 0, 0.5031], ["La", "2b", 0.5, 0, 0.006], ["Ti", "8f", 0.2486, 0.2496, 0.2515], ["O", "4c", 0.2224, 0, 0.2459], ["O", "4c", 0.287, 0, 0.761], ["O", "4d", 0, 0.2195, 0.7506], ["O", "4e", 0.5, 0.2155, 0.2471], ["O", "8f", 0.2548, 0.2482, 0.5012]], "relaxed_in": "r²SCAN+U (U = 1.4 eV on Ti)", "before_relaxation": {"source": "a guess, made by putting other elements into another crystal's structure, and relaxing or resizing it with learned potentials", "space_group": "Pm", "cell": {"a": 5.535, "b": 7.816, "c": 5.55, "beta": 90.14}, "sites": [["Sr", "1a", 0, 0, 0], ["Sr", "1a", 0.4985, 0, 0.5043], ["Sr", "1b", 0.5046, 0.5, 0.4987], ["La", "1b", 0.0074, 0.5, 0.996], ["Ti", "2c", 0.003, 0.2485, 0.5005], ["Ti", "2c", 0.5031, 0.2488, 0.9996], ["O", "1a", 0.5118, 0, 0.0315], ["O", "1a", 0.9925, 0, 0.4719], ["O", "1b", 0.0109, 0.5, 0.5397], ["O", "1b", 0.4875, 0.5, 0.9707], ["O", "2c", 0.2451, 0.2339, 0.7575], ["O", "2c", 0.2539, 0.2659, 0.2525], ["O", "2c", 0.7481, 0.2427, 0.7463], ["O", "2c", 0.7628, 0.2765, 0.2399]]}}, "notes_on_the_results": {"notes": ["The crystal's relaxation began in space group Pm with 20 atoms in the primitive cell, and ended within 0.03 Å of the higher symmetry of space group Amm2.", "Through its 12 O, Sr1 shares faces with 4 Sr, 2 La and 8 Ti, and corners with 12 Sr. Through its 12 O, Sr2 shares faces with 6 Sr and 8 Ti, and corners with 4 Sr and 8 La. Through its 12 O, Sr3 shares faces with 2 Sr, 4 La and 8 Ti, and corners with 12 Sr. Through its 12 O, La shares faces with 6 Sr and 8 Ti, and corners with 8 Sr and 4 La. Through its 6 O, Ti shares faces with 6 Sr and 2 La, and corners with 6 Ti (Ti–O–Ti 162 to 177°).", "Another structure of this formula, one built by analogy with a form of Ca₃YTi₄O₁₂, in space group Pm, is level with the crystal, and has nearly the same volume.", "Occupations of the d shells' natural orbitals, out of 1 for each spin, with U = 1.4 eV on Ti: Ti, majority 0.28, 0.27 × 2, 0.25, 0.22 and minority 0.27 × 2, 0.15 × 3.", "The electrons with a U may settle in several states, and this is the lowest that a search found in this cell.", "Its Fermi level lies about 0.5 eV above a gap of about 2.6 eV, with 1 electron between them for every 20 atoms.", "The crystal comes out as a metal with its U, which suits insulators: a U favours moments, and an order of charges or orbitals that would open a gap can be missed."]}, "run_times": {"relaxation_and_ground_state": ["The learned potential PET-MAD, first guess at the structure, which DFT may not use (20 atoms): 11 s on 4 vCPUs (AMD EPYC).", "r²SCAN+U single point, 4 runs (20 atoms): from 17 s (24 k-points, spin-polarised, light settings) to 43 s (36 k-points, spin-polarised) on 4 vCPUs (AMD EPYC), summing to 1.9 min.", "r²SCAN+U single point, 18 runs (spin-polarised, light settings): from 14 s (20 atoms, 150 k-points) to 39 s (40 atoms, 75 k-points) on 16 vCPUs, summing to 8.6 min.", "r²SCAN+U relaxation, 4 runs (20 atoms): from 54 s (150 k-points, 9 steps) to 2.5 min (150 k-points, spin-polarised, 12 steps) on 16 vCPUs (AMD EPYC), summing to 6.2 min.", "r²SCAN+U search for the lowest filling of the orbitals (20 atoms, 12 k-points, spin-polarised, light settings): 2.5 min on 4 vCPUs (AMD EPYC).", "r²SCAN+U single point with band energies, 2 runs (20 atoms, 392 k-points, spin-polarised): 72 s (bands at 64 k-points) and 2.0 min (bands at 280 k-points) on 16 vCPUs (AMD EPYC).", "Together these used 5.1 vCPU-hours."]}}